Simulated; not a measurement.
{"step": "Al(N(CH3)2)2(Cp)* → Al(N(CH3)2)(Cp)* + N(CH3)2*", "abbreviations": {"Cp": "cyclopentadienyl, C5H5"}, "face": "Al₃Sc(111)", "about": "Part of a network of reactions for the thermal atomic layer deposition of Al3Sc on itself. The slab was cut from the crystal at rev-vdW-DF2's lattice (a = 4.094 Å), and is 7.3 Å thick, with its lowest 50% of atoms held and Al and Sc outermost. In rev-vdW-DF2 it had the lowest surface energy of 9 endings of 5 low-index faces that aren't polar, each in its smallest cell, at chemical potentials midway between those of the film's equilibria with its two neighbouring solids. In rev-vdW-DF2's tests of this slab with Cl, CO and an adatom, a finer k-mesh than the energies' moved an energy of adsorption by up to 0.03 eV (2.3%), a wider cell (where the site was the same) by 0.04 eV (2.8%), and more held layers by 0.11 eV (7.6%), where the percentages are of those energies' mean size.", "method": "Plane-wave PAW DFT in our DFT code. rev-vdW-DF2 made the structures and vibrations, from starts that learned potentials proposed, and r²SCAN+rVV10, optB88-vdW and RPBE are single points on those structures. optB88-vdW is close kin to rev-vdW-DF2, so their agreement shows little, and RPBE has no dispersion, so it binds large fragments too weakly. A star marks what is adsorbed. Each fragment is alone in its cell on a clean face, where a film that grows is crowded and rough. Energies are electronic, with no zero-point energy unless they say so. The slab is Al84Sc28, with its lowest 56 atoms held, in a cell of 2.03 nm² by 27.5 Å, with a dipole correction. Its k-mesh is 2×2 shifted for structures and 2×2 shifted for energies, which are extrapolated from a Gaussian smearing of 0.2 eV. Each energy had a search for lower electronic states. rev-vdW-DF2's also tested for a magnet, and the other methods have spin only where it found one. Wavenumbers are with the slab held still, so by the reduced mass the stretch of a bond to one of its atoms is too low, by up to about half where that atom is much the lighter. Reactants and products are each at their lowest found, and apart, from runs that aren't among those timed here. Free molecules and solids were relaxed in rev-vdW-DF2 too, in cells and meshes of their own, and each method has one cutoff for them and the slab. Atoms count as bonded within 1.22 times the sum of their covalent radii plus 0.1 Å, and hollows of different stacking aren't told apart.", "search": "The learned potential PET-MAD began 18 scans and 40 guesses with the bonds half made, and refined the lowest, which it also tried at 24 other places. Another learned potential climbed from 32 copies of the lowest tops. DFT tried 3 of the lowest paths, and a lower one may exist. Moves between sites and conformers are taken to be faster than the step. One calculator jumped between all these structures, which is the likely cause of any warning on its trajectory's energy.", "known_errors": ["Against 15 barriers of small molecules on Ru, Rh, Ir and NiAl, derived from measurements (three are those of functionals that match molecular beams, one of them RPBE), the mean absolute error was 0.41 eV (46% of the mean size) in rev-vdW-DF2, 0.50 (55%) in r²SCAN+rVV10, 0.35 (39%) in optB88-vdW and 0.16 (18%) in RPBE. On average rev-vdW-DF2 put the 7 from the gas 0.56 eV (77%) too low, the 5 splittings on the surface 0.29 eV (31%) too low and the 3 recombinations 0.28 eV (22%) too high. In rev-vdW-DF2, 29 differences between them of over 0.2 eV (0.87 on average) were 58% off, and 86% had the right sign. So rev-vdW-DF2 missed our pass mark (0.2 eV and 25%, with differences under 50% off and 85% right in sign). RPBE met it. Trends between faces are barely tested. No measured case had a halogen, a precursor or a large ligand, or was on Mo or a silicide.", "In all 26 whole reactions that were checked against tabulated enthalpies (of metal halides, carbonyls and RuO₄), all four methods put the way from the gaseous precursor to the film too far uphill, by a mean 1.6 to 1.9 eV a molecule (47% to 57% of the mean size). Their spread doesn't show this error, and how it's shared among the steps is unknown.", "A random 162 steps were searched again on PET-MAD alone, about three times as hard and from another seed. In rev-vdW-DF2 its top was over 0.1 eV lower (about 14% of a typical barrier) in 24, and that much higher in 11. Only 10 of the lower ones were converged saddles that lead to the products, and those were at most 0.5 eV lower.", "As a test of the program alone, VASP made r²SCAN+rVV10 single points on the same structures for 1099 steps of smaller fragments without spin. Its barriers differed from our DFT code's by a mean 0.004 eV (0.6% of their mean size), and by at most 0.03."], "outcome": "The top is a saddle that was converged on DFT's forces, with a negative curvature along its mode. DFT relaxations from its two sides gave the structures before and after it. Those could stop at 0.05 eV/Å, so either may be a shelf and no true minimum.", "top_above_the_reactants_eV": {"rev-vdW-DF2": 0.59, "r²SCAN+rVV10": 0.63, "optB88-vdW": 0.64, "RPBE": 0.6, "range": "0.05 eV, 8% of their mean size (0.05 eV without RPBE)"}, "top_above_the_free_molecule_eV": {"rev-vdW-DF2": -1.57, "r²SCAN+rVV10": -1.56, "optB88-vdW": -1.62, "RPBE": 0.45, "range": "2.07 eV, 159% of their mean size (0.06 eV without RPBE)", "signs": "differ, but only by RPBE's"}, "reaction_energy_eV": {"rev-vdW-DF2": -0.14, "r²SCAN+rVV10": -0.18, "optB88-vdW": -0.07, "RPBE": -0.36, "range": "0.29 eV, 155% of their mean size (0.11 eV without RPBE)", "signs": "agree"}, "rates": {"about": "By transition-state theory, at kT/h over the highest in free energy of the top and the two sides, with no tunnelling, diffusion or count of equivalent paths. Where two fragments meet, a constant is per site, and is to be multiplied by both coverages. The adsorbate's atoms vibrate harmonically on a rigid slab, with imaginary modes and those under 50 cm⁻¹ raised to that, which understates the entropy of what is loosely bound.", "°C": [200, 300, 400], "forward": {"rev-vdW-DF2_zero_point_change_to_the_top_eV": -0.06, "rev-vdW-DF2_prefactor_over_the_top_at_300_°C_per_s": "1.5e+13", "log10_rate_constant_per_s": {"rev-vdW-DF2": [7.5, 8.6, 9.3], "r²SCAN+rVV10": [7.0, 8.2, 8.9], "optB88-vdW": [7.0, 8.1, 8.9], "RPBE": [7.4, 8.5, 9.2], "range": [0.5, 0.5, 0.4], "range_without_RPBE": [0.5, 0.5, 0.4]}}, "backward": {"rev-vdW-DF2_zero_point_change_to_the_top_eV": -0.02, "rev-vdW-DF2_prefactor_over_the_top_at_300_°C_per_s": "2.0e+12", "log10_rate_constant_per_s": {"rev-vdW-DF2": [4.8, 6.1, 7.0], "r²SCAN+rVV10": [3.9, 5.3, 6.4], "optB88-vdW": [5.0, 6.3, 7.2], "RPBE": [2.3, 4.0, 5.3], "range": [2.7, 2.3, 1.9], "range_without_RPBE": [1.1, 1.0, 0.8]}}, "from_the_gas": {"about": "Of an ideal gas that is trapped at every collision, and then either leaves or takes this step, on 15 sites a nm².", "collisions_per_site_and_s_at_10_Pa": [6000.0, 5500.0, 5000.0], "log10_chance_per_collision": {"rev-vdW-DF2": [0.0, 0.0, 0.0], "r²SCAN+rVV10": [0.0, 0.0, 0.0], "optB88-vdW": [0.0, 0.0, 0.0], "RPBE": [-12.2, -11.2, -10.5], "range": [12.2, 11.2, 10.5], "range_without_RPBE": [0.0, 0.0, 0.0]}}}, "in_rev-vdW-DF2": {"apart": {"Al(N(CH3)2)2(Cp)*": "Al to 2 Al and 1 Sc; N to 1 Sc; N to 1 Al; C to 1 Sc", "Al(N(CH3)2)(Cp)*": "Al to 3 Al and 1 Sc; N to 1 Al; C to 1 Sc", "N(CH3)2*": "N to 1 Al and 1 Sc"}, "along_the_path": {"before": {"eV_against_the_top_on_the_structures_mesh": -0.59, "parting_Al1–N15_Å": 1.97, "bonded": "Al to 2 Al and 1 Sc; N to 1 Sc; N to 1 Al; C to 1 Sc"}, "top": {"eV_against_the_top_on_the_structures_mesh": 0.0, "parting_Al1–N15_Å": 2.79, "bonded": "Al to 2 Al and 1 Sc; N to 1 Sc; C to 1 Sc; N to 1 Al and 1 Sc"}, "after": {"eV_against_the_top_on_the_structures_mesh": -0.49, "parting_Al1–N15_Å": 4.69, "bonded": "Al to 2 Al and 1 Sc; N to 1 Sc; N to 1 Al and 1 Sc"}}, "at_the_top": {"bonds_to_the_slab_Å": {"Al1–Al(s)": [2.56, 2.76], "Al1–Sc(s)": [2.92], "N6–Sc(s)": [2.44], "C11–Sc(s)": [2.66], "N15–Al(s)": [2.03], "N15–Sc(s)": [2.66]}, "own_bonds_Å": {"Al1–N6": 1.9, "C2–N6": 1.47, "N6–C7": 1.48, "C11–N15": 1.45, "N15–C16": 1.47, "Al1–C22": 2.09, "C20–C22": 1.47, "C22–C24": 1.45, "C24–C26": 1.39, "C20–C28": 1.38, "C26–C28": 1.44}, "bader_charge_e": -1.28, "bader_charges_e": {"Al1": 1.16, "C2": 0.31, "N6": -1.4, "C7": 0.3, "C11": 0.26, "N15": -1.36, "C16": 0.29, "C20": -0.12, "C22": -0.52, "C24": -0.07, "C26": -0.15, "C28": -0.05}, "work_function_eV": {"clean": 4.43, "with_it": 3.83}, "d_band_centre_of_the_bonded_atoms_when_clean_eV": 1.96, "largest_move_of_a_slab_atom_Å": 0.27, "wavenumbers_cm-1": "122i 49 67 71 81 99 109 122 141 147 160 171 185 197 213 215 236 248 262 272 317 341 364 380 412 469 542 583 624 704 748 755 811 817 864 884 896 904 964 979 1014 1019 1026 1059 1065 1075 1089 1096 1098 1106 1123 1185 1204 1221 1288 1369 1375 1381 1385 1396 1397 1407 1410 1423 1430 1436 1439 1450 1469 1471 2636 2858 2860 2865 2894 2911 2913 2921 2950 2977 2985 2998 3021 3050 3118 3144 3149", "structure_Å": "Al1 0.00 0.00 2.09; C2 2.63 0.81 3.18; H3 3.39 1.60 3.11; H4 3.05 -0.09 2.73; H5 2.44 0.62 4.26; N6 1.40 1.23 2.49; C7 0.98 2.51 3.10; H8 1.74 3.29 2.90; H9 0.86 2.41 4.19; H10 0.03 2.86 2.67; C11 0.18 -3.50 2.47; H12 0.53 -4.57 2.34; H13 0.09 -3.38 3.56; H14 -0.82 -3.41 2.03; N15 1.11 -2.55 1.88; C16 2.35 -2.63 2.67; H17 2.72 -3.67 2.73; H18 2.18 -2.27 3.70; H19 3.15 -2.03 2.22; C20 -1.82 0.80 3.75; H21 -1.29 1.62 4.23; C22 -1.32 -0.57 3.61; H23 -0.65 -1.03 4.36; C24 -2.42 -1.33 3.03; H25 -2.45 -2.40 2.89; C26 -3.46 -0.45 2.75; H27 -4.46 -0.74 2.40; C28 -3.08 0.86 3.19; H29 -3.70 1.76 3.11; Sc(s) 1.64 1.32 0.06; Al(s) 1.12 -1.56 0.11; Al(s) -1.13 0.40 -0.18; Sc(s) 0.58 -4.32 -0.03"}}, "notes": ["Whatever has over nine atoms other than H is in a wider cell than the rest. Each energy is taken against its own cell's clean slab.", "No barrier was sought between the gas and its adsorbed state."], "run_times": ["a search for a fragment's poses with the learned potential PET-MAD (141 atoms): 1,379 s on 16 vCPUs (Intel Xeon).", "a search for a step's saddles with the learned potential PET-MAD (141 atoms): 862 s on 16 vCPUs (AMD EPYC).", "rev-vdW-DF2 search for a saddle and its ends in our DFT code, with the learned potential PET-MAD choosing the steps, 2 runs (141 atoms): 1,549 to 2,984 s each on 16 vCPUs (Intel Xeon).", "rev-vdW-DF2 relaxation of a slab in our DFT code (112 atoms): 53 s on 16 vCPUs (AMD EPYC).", "rev-vdW-DF2 single point on a slab in our DFT code, with a search for lower electronic states, 3 runs (112 to 141 atoms): 47 to 405 s each on 16 vCPUs (AMD EPYC, Intel Xeon).", "r²SCAN+rVV10 single point on a slab in our DFT code, with a search for lower electronic states, 2 runs (112 to 141 atoms): 153 to 201 s each on 16 vCPUs (AMD EPYC, Intel Xeon).", "optB88-vdW single point on a slab in our DFT code, with a search for lower electronic states, 2 runs (112 to 141 atoms): 37 to 60 s each on 16 vCPUs (AMD EPYC).", "RPBE single point on a slab in our DFT code, with a search for lower electronic states, 2 runs (112 to 141 atoms): 37 s each on 16 vCPUs (AMD EPYC).", "searches for saddles and their ends with a learned potential, and not DFT (141 atoms): 29 s on one shared H100.", "rev-vdW-DF2 force constants of an adsorbate by finite differences in our DFT code, 5 runs (141 atoms): 724 to 2,955 s each on 16 vCPUs (AMD EPYC, Intel Xeon)."]}